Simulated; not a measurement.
{"material": "amorphous Zn₀.₈La₀.₂O₁.₁ on GaN", "family": "amorphous insulators on GaN and silicon carbide", "design": {"channel": "GaN", "host": "Zn", "guest": "La", "share": 0.2, "nitrogen": 0}, "what": "one periodic stack of amorphous Zn₀.₈La₀.₂O₁.₁ and GaN(0001), with two interfaces", "formula": "Ga120La12Zn48H18N120O75", "method": "Quenched from the melt with the learned potential PET-MAD, and partly relaxed in r²SCAN with the channel's inner planes held. The barriers use this stack's line-up, HSE06 edges for the channel, and dielectric-dependent PBE0 edges for the vibrating glass. The channel is two mirrored halves, whose backs are capped with hydrogen and face each other across a gap.", "check_against_measurements": {"summary": "Barriers for holes were compared with 18 photoemission values from three groups, mostly of simple oxides on GaN. A change of insulator within one group's values was 0.63 eV off, against 1.03 eV for predicting no change, but among the metal oxides alone it was hardly better than predicting no change. Barriers for electrons failed the same check (1.6 eV off, no better than no change), and oxynitrides, the interface's own dipole and the other properties are unchecked.", "properties": {"barrier for holes": {"bar": "missed, with an error in a change of 0.63 eV, where 0.5 was allowed and predicting no change gives 1.03", "least_change_taken_as_resolved": "0.65 eV"}}, "failed": {"barrier for electrons": "an error in a change of 1.63 eV, against a bar of 0.50 and 1.60 for predicting no change"}}, "known_limit": "Against 12 measured cases on GaN and SiC, ten of this method's conduction edges were within about 0.8 eV, as often high as low. MgO's was about 3 eV too low, and that of an oxide of Al and Ti 1.5 eV too high. So a change in the barrier for electrons between insulators was no better than predicting none.", "caveats": ["By our own rule, a cell is partly crystallised if its cations' strongest Bragg peak is over half a perfect crystal's. Glassy ones have 0.15 to 0.4 of it, and some lie between.", "The hybrid's gaps of these glasses can miss those of real films by about 2 eV either way. Silica's is 9.9 eV against a measured 8.9 (Afanas'ev and Stesmans, 2000), and MgO's barriers on GaN are 2.3 eV for holes and 0.1 for electrons, against a measured 1.2 and 2.8 (Supardan and colleagues, 2019)."], "against_photoemission": "This very pair wasn't compared. In the check's ZnO on GaN, the barrier for holes is 0.71 eV below one group's measured value. This design may miss by another amount.", "quench_ps": 13.8, "partly_crystallised": false, "strongest_bragg_peak_of_the_cations": 0.239, "barriers_ev": {"electrons": 0.579, "holes": -0.096}, "r2scan_gap_at_one_k_point_ev": 1.407, "largest_force_left_ev_angstrom": 0.092, "structure_from_learned_potential": {"lattice_angstrom": [[9.567, 5.524, 0.0], [-9.567, 5.524, 0.0], [0.0, 0.0, 49.083]], "sites_fractional": [["Ga", 0.0014, 0.4995, 0.5709], ["Ga", 0.1673, 0.8326, 0.5695], ["Ga", 0.0023, 0.003, 0.5716], ["Ga", 0.1687, 0.3373, 0.5717], ["Ga", 0.338, 0.6656, 0.5707], ["Ga", 0.3375, 0.1674, 0.5712], ["Ga", 0.4991, 0.4967, 0.5732], ["Ga", 0.6675, 0.8322, 0.5727], ["Ga", 0.5003, 0.9972, 0.5715], ["Ga", 0.6678, 0.3313, 0.5714], ["Ga", 0.8306, 0.6652, 0.5707], ["Ga", 0.8342, 0.1648, 0.5717], ["N", 0.168, 0.6654, 0.5582], ["N", 0.3344, 0.9995, 0.5581], ["N", 0.1692, 0.1688, 0.5591], ["N", 0.3357, 0.4978, 0.5582], ["N", 0.5034, 0.8334, 0.5584], ["N", 0.5028, 0.3336, 0.5587], ["N", 0.6641, 0.6642, 0.5589], ["N", 0.8347, 0.9994, 0.559], ["N", 0.6684, 0.1649, 0.5587], ["N", 0.8347, 0.5, 0.5586], ["N", 0.999, 0.834, 0.5588], ["N", 0.9995, 0.3321, 0.5588], ["Ga", 0.1669, 0.6661, 0.5184], ["Ga", 0.3339, 0.0003, 0.5184], ["Ga", 0.1672, 0.1673, 0.5189], ["Ga", 0.3341, 0.4996, 0.5187], ["Ga", 0.5009, 0.8336, 0.5188], ["Ga", 0.5004, 0.334, 0.5189], ["Ga", 0.6657, 0.6662, 0.519], ["Ga", 0.8332, 0.9997, 0.5189], ["Ga", 0.6668, 0.1664, 0.5188], ["Ga", 0.8333, 0.4998, 0.5186], ["Ga", 0.9996, 0.8337, 0.5186], ["Ga", 0.9998, 0.3328, 0.5187], ["N", 0.0, 0.5, 0.5057], ["N", 0.1667, 0.8333, 0.5057], ["N", 0.0, 0.0, 0.5057], ["N", 0.1667, 0.3333, 0.5057], ["N", 0.3333, 0.6667, 0.5057], ["N", 0.3333, 0.1667, 0.5057], ["N", 0.5, 0.5, 0.5057], ["N", 0.6667, 0.8333, 0.5057], ["N", 0.5, 0.0, 0.5057], ["N", 0.6667, 0.3333, 0.5057], ["N", 0.8333, 0.6667, 0.5057], ["N", 0.8333, 0.1667, 0.5057], ["Ga", 0.0, 0.5, 0.4658], ["Ga", 0.1667, 0.8333, 0.4658], ["Ga", 0.0, 0.0, 0.4658], ["Ga", 0.1667, 0.3333, 0.4658], ["Ga", 0.3333, 0.6667, 0.4658], ["Ga", 0.3333, 0.1667, 0.4658], ["Ga", 0.5, 0.5, 0.4658], ["Ga", 0.6667, 0.8333, 0.4658], ["Ga", 0.5, 0.0, 0.4658], ["Ga", 0.6667, 0.3333, 0.4658], ["Ga", 0.8333, 0.6667, 0.4658], ["Ga", 0.8333, 0.1667, 0.4658], ["N", 0.1667, 0.6667, 0.4528], ["N", 0.3333, 1.0, 0.4528], ["N", 0.1667, 0.1667, 0.4528], ["N", 0.3333, 0.5, 0.4528], ["N", 0.5, 0.8333, 0.4528], ["N", 0.5, 0.3333, 0.4528], ["N", 0.6667, 0.6667, 0.4528], ["N", 0.8333, 1.0, 0.4528], ["N", 0.6667, 0.1667, 0.4528], ["N", 0.8333, 0.5, 0.4528], ["N", 0.0, 0.8333, 0.4528], ["N", 1.0, 0.3333, 0.4528], ["Ga", 0.1667, 0.6667, 0.4129], ["Ga", 0.3333, 1.0, 0.4129], ["Ga", 0.1667, 0.1667, 0.4129], ["Ga", 0.3333, 0.5, 0.4129], ["Ga", 0.5, 0.8333, 0.4129], ["Ga", 0.5, 0.3333, 0.4129], ["Ga", 0.6667, 0.6667, 0.4129], ["Ga", 0.8333, 1.0, 0.4129], ["Ga", 0.6667, 0.1667, 0.4129], ["Ga", 0.8333, 0.5, 0.4129], ["Ga", 0.0, 0.8333, 0.4129], ["Ga", 1.0, 0.3333, 0.4129], ["N", 0.0, 0.5, 0.3999], ["N", 0.1667, 0.8333, 0.3999], ["N", 0.0, 0.0, 0.3999], ["N", 0.1667, 0.3333, 0.3999], ["N", 0.3333, 0.6667, 0.3999], ["N", 0.3333, 0.1667, 0.3999], ["N", 0.5, 0.5, 0.3999], ["N", 0.6667, 0.8333, 0.3999], ["N", 0.5, 0.0, 0.3999], ["N", 0.6667, 0.3333, 0.3999], ["N", 0.8333, 0.6667, 0.3999], ["N", 0.8333, 0.1667, 0.3999], ["Ga", 0.0, 0.5, 0.36], ["Ga", 0.1667, 0.8333, 0.36], ["Ga", 0.0, 0.0, 0.36], ["Ga", 0.1667, 0.3333, 0.36], ["Ga", 0.3333, 0.6667, 0.36], ["Ga", 0.3333, 0.1667, 0.36], ["Ga", 0.5, 0.5, 0.36], ["Ga", 0.6667, 0.8333, 0.36], ["Ga", 0.5, 0.0, 0.36], ["Ga", 0.6667, 0.3333, 0.36], ["Ga", 0.8333, 0.6667, 0.36], ["Ga", 0.8333, 0.1667, 0.36], ["N", 0.1667, 0.6667, 0.3469], ["N", 0.3333, 1.0, 0.3469], ["N", 0.1667, 0.1667, 0.3469], ["N", 0.3333, 0.5, 0.3469], ["N", 0.5, 0.8333, 0.3469], ["N", 0.5, 0.3333, 0.3469], ["N", 0.6667, 0.6667, 0.3469], ["N", 0.8333, 1.0, 0.3469], ["N", 0.6667, 0.1667, 0.3469], ["N", 0.8333, 0.5, 0.3469], ["N", 0.0, 0.8333, 0.3469], ["N", 1.0, 0.3333, 0.3469], ["H", 0.3333, 1.0, 0.3262], ["H", 0.1667, 0.1667, 0.3262], ["H", 0.3333, 0.5, 0.3262], ["H", 0.5, 0.8333, 0.3262], ["H", 0.6667, 0.6667, 0.3262], ["H", 0.6667, 0.1667, 0.3262], ["H", 0.8333, 0.5, 0.3262], ["H", 0.0, 0.8333, 0.3262], ["H", 1.0, 0.3333, 0.3262], ["Ga", 0.001, 0.4997, 0.9997], ["Ga", 0.171, 0.8371, 0.0002], ["Ga", 0.0004, 0.9987, 0.0006], ["Ga", 0.1725, 0.3358, 0.9983], ["Ga", 0.3323, 0.6654, 0.0005], ["Ga", 0.3407, 0.1672, 0.9985], ["Ga", 0.5008, 0.5009, 0.9984], ["Ga", 0.6652, 0.8292, 0.9977], ["Ga", 0.5044, 0.0024, 0.0002], ["Ga", 0.6687, 0.3375, 0.0081], ["Ga", 0.8349, 0.6673, 0.0005], ["Ga", 0.837, 0.1676, 0.0071], ["N", 0.1649, 0.6666, 0.0131], ["N", 0.3397, 0.0035, 0.0133], ["N", 0.1718, 0.1678, 0.0114], ["N", 0.3348, 0.4989, 0.0129], ["N", 0.5018, 0.8343, 0.0125], ["N", 0.5007, 0.3348, 0.0137], ["N", 0.6672, 0.6658, 0.0128], ["N", 0.8307, 0.9974, 0.0129], ["N", 0.6712, 0.1707, 0.0143], ["N", 0.8367, 0.5018, 0.0139], ["N", 0.0007, 0.8334, 0.0136], ["N", 0.0055, 0.3336, 0.0132], ["Ga", 0.1672, 0.6674, 0.0528], ["Ga", 0.3337, 0.0004, 0.0529], ["Ga", 0.1677, 0.1672, 0.0521], ["Ga", 0.3338, 0.4999, 0.0526], ["Ga", 0.5004, 0.833, 0.0525], ["Ga", 0.4974, 0.3337, 0.0537], ["Ga", 0.6664, 0.6664, 0.0524], ["Ga", 0.8324, 0.9969, 0.0535], ["Ga", 0.6655, 0.1654, 0.0549], ["Ga", 0.8361, 0.5027, 0.0541], ["Ga", 0.0005, 0.8332, 0.053], ["Ga", 0.0032, 0.3354, 0.0536], ["N", 0.0, 0.5, 0.066], ["N", 0.1667, 0.8333, 0.066], ["N", 0.0, 0.0, 0.066], ["N", 0.1667, 0.3333, 0.066], ["N", 0.3333, 0.6667, 0.066], ["N", 0.3333, 0.1667, 0.066], ["N", 0.5, 0.5, 0.066], ["N", 0.6667, 0.8333, 0.066], ["N", 0.5, 0.0, 0.066], ["N", 0.6667, 0.3333, 0.066], ["N", 0.8333, 0.6667, 0.066], ["N", 0.8333, 0.1667, 0.066], ["Ga", 0.0, 0.5, 0.1058], ["Ga", 0.1667, 0.8333, 0.1058], ["Ga", 0.0, 0.0, 0.1058], ["Ga", 0.1667, 0.3333, 0.1058], ["Ga", 0.3333, 0.6667, 0.1058], ["Ga", 0.3333, 0.1667, 0.1058], ["Ga", 0.5, 0.5, 0.1058], ["Ga", 0.6667, 0.8333, 0.1058], ["Ga", 0.5, 0.0, 0.1058], ["Ga", 0.6667, 0.3333, 0.1058], ["Ga", 0.8333, 0.6667, 0.1058], ["Ga", 0.8333, 0.1667, 0.1058], ["N", 0.1667, 0.6667, 0.1189], ["N", 0.3333, 1.0, 0.1189], ["N", 0.1667, 0.1667, 0.1189], ["N", 0.3333, 0.5, 0.1189], ["N", 0.5, 0.8333, 0.1189], ["N", 0.5, 0.3333, 0.1189], ["N", 0.6667, 0.6667, 0.1189], ["N", 0.8333, 1.0, 0.1189], ["N", 0.6667, 0.1667, 0.1189], ["N", 0.8333, 0.5, 0.1189], ["N", 0.0, 0.8333, 0.1189], ["N", 1.0, 0.3333, 0.1189], ["Ga", 0.1667, 0.6667, 0.1587], ["Ga", 0.3333, 1.0, 0.1587], ["Ga", 0.1667, 0.1667, 0.1587], ["Ga", 0.3333, 0.5, 0.1587], ["Ga", 0.5, 0.8333, 0.1587], ["Ga", 0.5, 0.3333, 0.1587], ["Ga", 0.6667, 0.6667, 0.1587], ["Ga", 0.8333, 1.0, 0.1587], ["Ga", 0.6667, 0.1667, 0.1587], ["Ga", 0.8333, 0.5, 0.1587], ["Ga", 0.0, 0.8333, 0.1587], ["Ga", 1.0, 0.3333, 0.1587], ["N", 0.0, 0.5, 0.1718], ["N", 0.1667, 0.8333, 0.1718], ["N", 0.0, 0.0, 0.1718], ["N", 0.1667, 0.3333, 0.1718], ["N", 0.3333, 0.6667, 0.1718], ["N", 0.3333, 0.1667, 0.1718], ["N", 0.5, 0.5, 0.1718], ["N", 0.6667, 0.8333, 0.1718], ["N", 0.5, 0.0, 0.1718], ["N", 0.6667, 0.3333, 0.1718], ["N", 0.8333, 0.6667, 0.1718], ["N", 0.8333, 0.1667, 0.1718], ["Ga", 0.0, 0.5, 0.2117], ["Ga", 0.1667, 0.8333, 0.2117], ["Ga", 0.0, 0.0, 0.2117], ["Ga", 0.1667, 0.3333, 0.2117], ["Ga", 0.3333, 0.6667, 0.2117], ["Ga", 0.3333, 0.1667, 0.2117], ["Ga", 0.5, 0.5, 0.2117], ["Ga", 0.6667, 0.8333, 0.2117], ["Ga", 0.5, 0.0, 0.2117], ["Ga", 0.6667, 0.3333, 0.2117], ["Ga", 0.8333, 0.6667, 0.2117], ["Ga", 0.8333, 0.1667, 0.2117], ["N", 0.1667, 0.6667, 0.2247], ["N", 0.3333, 1.0, 0.2247], ["N", 0.1667, 0.1667, 0.2247], ["N", 0.3333, 0.5, 0.2247], ["N", 0.5, 0.8333, 0.2247], ["N", 0.5, 0.3333, 0.2247], ["N", 0.6667, 0.6667, 0.2247], ["N", 0.8333, 1.0, 0.2247], ["N", 0.6667, 0.1667, 0.2247], ["N", 0.8333, 0.5, 0.2247], ["N", 0.0, 0.8333, 0.2247], ["N", 1.0, 0.3333, 0.2247], ["H", 0.3333, 1.0, 0.2455], ["H", 0.1667, 0.1667, 0.2455], ["H", 0.3333, 0.5, 0.2455], ["H", 0.5, 0.8333, 0.2455], ["H", 0.6667, 0.6667, 0.2455], ["H", 0.6667, 0.1667, 0.2455], ["H", 0.8333, 0.5, 0.2455], ["H", 0.0, 0.8333, 0.2455], ["H", 1.0, 0.3333, 0.2455], ["Zn", 0.0916, 0.1569, 0.9451], ["Zn", 0.9773, 0.9285, 0.6829], ["O", 0.6877, 0.7402, 0.7956], ["Zn", 0.7862, 0.4066, 0.755], ["Zn", 0.7905, 0.6402, 0.6771], ["Zn", 0.882, 0.7625, 0.8897], ["Zn", 0.5116, 0.6101, 0.8143], ["Zn", 0.9965, 0.8375, 0.9491], ["O", 0.1671, 0.1118, 0.7713], ["La", 0.5282, 0.3281, 0.645], ["La", 0.8035, 0.4579, 0.8284], ["O", 0.8836, 0.6543, 0.8586], ["Zn", 0.126, 0.9271, 0.7838], ["La", 0.7013, 0.8786, 0.7064], ["Zn", 0.5348, 0.6133, 0.8885], ["O", 0.5996, 0.6833, 0.8516], ["O", 0.8451, 0.2764, 0.8321], ["O", 0.2823, 0.289, 0.6556], ["O", 0.4674, 0.816, 0.7087], ["O", 0.3906, 0.3481, 0.7546], ["O", 0.8704, 0.7604, 0.709], ["Zn", 0.3334, 0.9951, 0.6232], ["Zn", 0.5864, 0.0797, 0.7554], ["Zn", 0.6603, 0.6646, 0.6263], ["La", 0.4598, 0.022, 0.6942], ["O", 0.194, 0.7749, 0.7082], ["O", 0.0403, 0.8732, 0.8194], ["O", 0.6856, 0.8322, 0.61], ["Zn", 0.6685, 0.6523, 0.9459], ["O", 0.7648, 0.5029, 0.7858], ["Zn", 0.3514, 0.1631, 0.7536], ["O", 0.2853, 0.9958, 0.6611], ["Zn", 0.269, 0.016, 0.9382], ["O", 0.7014, 0.4714, 0.7274], ["Zn", 0.2441, 0.8219, 0.7483], ["O", 0.8301, 0.6631, 0.6092], ["O", 0.84, 0.658, 0.963], ["O", 0.3194, 0.6561, 0.9637], ["Zn", 0.0715, 0.7267, 0.8414], ["O", 0.1726, 0.3399, 0.9598], ["Zn", 0.2649, 0.1437, 0.6806], ["O", 0.8279, 0.9509, 0.6665], ["O", 0.7101, 0.6213, 0.9087], ["O", 0.5888, 0.681, 0.737], ["O", 0.3202, 0.9726, 0.8009], ["Zn", 0.4251, 0.8801, 0.8049], ["La", 0.4871, 0.4554, 0.7145], ["O", 0.2828, 0.1355, 0.8589], ["O", 0.849, 0.9846, 0.7468], ["Zn", 0.8423, 0.5032, 0.6241], ["O", 0.1212, 0.3845, 0.7857], ["La", 0.4751, 0.8279, 0.9362], ["O", 0.5496, 0.9065, 0.773], ["Zn", 0.1563, 0.7943, 0.6695], ["O", 0.1611, 0.3388, 0.6097], ["La", 0.8208, 0.3353, 0.6912], ["O", 0.1743, 0.8639, 0.9638], ["O", 0.0288, 0.7826, 0.9141], ["Zn", 0.1282, 0.068, 0.8844], ["O", 0.9963, 0.3289, 0.6662], ["O", 0.1631, 0.8295, 0.608], ["Zn", 0.3778, 0.3458, 0.9361], ["O", 0.9847, 0.7874, 0.6599], ["O", 0.0118, 0.0109, 0.6107], ["Zn", 0.4547, 0.7346, 0.7483], ["Zn", 0.7197, 0.0886, 0.8309], ["O", 0.2096, 0.1388, 0.9195], ["O", 0.4732, 0.751, 0.8934], ["O", 0.5513, 0.0367, 0.9641], ["Zn", 0.9978, 0.6827, 0.7211], ["O", 0.836, 0.1592, 0.6108], ["O", 0.7683, 0.2313, 0.7698], ["O", 0.4552, 0.2423, 0.6939], ["La", 0.8334, 0.8494, 0.8357], ["Zn", 0.1599, 0.5074, 0.9453], ["O", 0.1249, 0.5889, 0.9138], ["Zn", 0.183, 0.1835, 0.6231], ["O", 0.9612, 0.4927, 0.7304], ["Zn", 0.281, 0.659, 0.6977], ["O", 0.542, 0.9663, 0.8427], ["Zn", 0.1987, 0.5783, 0.8019], ["O", 0.3978, 0.0282, 0.743], ["La", 0.7849, 0.6784, 0.7587], ["La", 0.3389, 0.5251, 0.6441], ["Zn", 0.1174, 0.3046, 0.6919], ["Zn", 0.4677, 0.7648, 0.8545], ["Zn", 0.9967, 0.329, 0.6274], ["O", 0.1024, 0.1026, 0.7013], ["Zn", 0.2303, 0.9929, 0.8322], ["Zn", 0.8322, 0.9922, 0.6289], ["O", 0.4966, 0.0024, 0.6089], ["O", 0.5008, 0.4929, 0.6111], ["Zn", 0.4164, 0.3279, 0.8464], ["O", 0.7809, 0.4755, 0.6614], ["O", 0.5073, 0.4892, 0.9615], ["O", 0.0419, 0.2808, 0.73], ["O", 0.9784, 0.4659, 0.9635], ["Zn", 0.5995, 0.4102, 0.8954], ["O", 0.6528, 0.8081, 0.9608], ["O", 0.9399, 0.9513, 0.8776], ["Zn", 0.7314, 0.9236, 0.7802], ["O", 0.3833, 0.6954, 0.8184], ["Zn", 0.6644, 0.1477, 0.625], ["O", 0.3761, 0.9634, 0.9145], ["O", 0.6908, 0.108, 0.7169], ["O", 0.0042, 0.4997, 0.6098], ["O", 0.6664, 0.3175, 0.9201], ["Zn", 0.2659, 0.3254, 0.7848], ["Zn", 0.8527, 0.169, 0.7423], ["O", 0.4283, 0.4177, 0.8994], ["O", 0.0473, 0.5764, 0.8198], ["Zn", 0.108, 0.4655, 0.7478], ["Zn", 0.0589, 0.1068, 0.7403], ["O", 0.3323, 0.6531, 0.6075], ["O", 0.9792, 0.9902, 0.9635], ["O", 0.2353, 0.6783, 0.6587], ["O", 0.5793, 0.3217, 0.8597], ["O", 0.3408, 0.1664, 0.6091], ["O", 0.5974, 0.5906, 0.6641], ["O", 0.3863, 0.1897, 0.9614], ["O", 0.6265, 0.1747, 0.6616], ["O", 0.3857, 0.4119, 0.8167], ["Zn", 0.1931, 0.7718, 0.8984], ["La", 0.4572, 0.0732, 0.8729], ["Zn", 0.9416, 0.2578, 0.8008], ["Zn", 0.5536, 0.1866, 0.9455], ["O", 0.6807, 0.3297, 0.6091], ["Zn", 0.1811, 0.6714, 0.6212], ["Zn", 0.9973, 0.8347, 0.6222], ["O", 0.844, 0.0472, 0.81], ["O", 0.2387, 0.8577, 0.8627], ["La", 0.8992, 0.5341, 0.9264], ["O", 0.2914, 0.4906, 0.6956], ["O", 0.0522, 0.7881, 0.7563], ["O", 0.2614, 0.6571, 0.7599]]}, "structure_after_r2scan": {"lattice_angstrom": [[9.567, 5.524, 0.0], [-9.567, 5.524, 0.0], [0.0, 0.0, 49.083]], "sites_fractional": [["Ga", 0.998, 0.4975, 0.571], ["Ga", 0.1642, 0.8307, 0.5699], ["Ga", 0.9992, 0.0011, 0.5718], ["Ga", 0.166, 0.3357, 0.5716], ["Ga", 0.3355, 0.6639, 0.5713], ["Ga", 0.3347, 0.1655, 0.5715], ["Ga", 0.4958, 0.4948, 0.573], ["Ga", 0.6652, 0.8305, 0.5726], ["Ga", 0.4967, 0.9952, 0.5716], ["Ga", 0.6648, 0.3297, 0.5716], ["Ga", 0.8278, 0.6632, 0.5708], ["Ga", 0.8306, 0.1624, 0.5718], ["N", 0.1655, 0.6639, 0.5583], ["N", 0.3311, 0.9976, 0.5581], ["N", 0.1666, 0.167, 0.5591], ["N", 0.3329, 0.4968, 0.5581], ["N", 0.5007, 0.8317, 0.5585], ["N", 0.4999, 0.3316, 0.5586], ["N", 0.6618, 0.6626, 0.5587], ["N", 0.8324, 0.998, 0.5588], ["N", 0.6653, 0.1632, 0.5586], ["N", 0.8318, 0.4982, 0.5585], ["N", 0.9964, 0.8324, 0.5588], ["N", 0.9964, 0.3303, 0.5587], ["Ga", 0.1668, 0.6661, 0.5187], ["Ga", 0.3336, 0.0002, 0.5186], ["Ga", 0.1669, 0.1669, 0.5192], ["Ga", 0.3338, 0.4995, 0.5188], ["Ga", 0.5005, 0.8333, 0.519], ["Ga", 0.5001, 0.3337, 0.5191], ["Ga", 0.6653, 0.666, 0.5191], ["Ga", 0.833, 0.9996, 0.519], ["Ga", 0.6666, 0.1662, 0.519], ["Ga", 0.8331, 0.4997, 0.5188], ["Ga", 0.9993, 0.8335, 0.5188], ["Ga", 0.9995, 0.3327, 0.5189], ["N", 0.0, 0.5, 0.5057], ["N", 0.1667, 0.8333, 0.5057], ["N", 0.0, 0.0, 0.5057], ["N", 0.1667, 0.3333, 0.5057], ["N", 0.3333, 0.6667, 0.5057], ["N", 0.3333, 0.1667, 0.5057], ["N", 0.5, 0.5, 0.5057], ["N", 0.6667, 0.8333, 0.5057], ["N", 0.5, 0.0, 0.5057], ["N", 0.6667, 0.3333, 0.5057], ["N", 0.8333, 0.6667, 0.5057], ["N", 0.8333, 0.1667, 0.5057], ["Ga", 0.0, 0.5, 0.4658], ["Ga", 0.1667, 0.8333, 0.4658], ["Ga", 0.0, 0.0, 0.4658], ["Ga", 0.1667, 0.3333, 0.4658], ["Ga", 0.3333, 0.6667, 0.4658], ["Ga", 0.3333, 0.1667, 0.4658], ["Ga", 0.5, 0.5, 0.4658], ["Ga", 0.6667, 0.8333, 0.4658], ["Ga", 0.5, 0.0, 0.4658], ["Ga", 0.6667, 0.3333, 0.4658], ["Ga", 0.8333, 0.6667, 0.4658], ["Ga", 0.8333, 0.1667, 0.4658], ["N", 0.1667, 0.6667, 0.4528], ["N", 0.3333, 1.0, 0.4528], ["N", 0.1667, 0.1667, 0.4528], ["N", 0.3333, 0.5, 0.4528], ["N", 0.5, 0.8333, 0.4528], ["N", 0.5, 0.3333, 0.4528], ["N", 0.6667, 0.6667, 0.4528], ["N", 0.8333, 1.0, 0.4528], ["N", 0.6667, 0.1667, 0.4528], ["N", 0.8333, 0.5, 0.4528], ["N", 0.0, 0.8333, 0.4528], ["N", 1.0, 0.3333, 0.4528], ["Ga", 0.1667, 0.6667, 0.4129], ["Ga", 0.3333, 1.0, 0.4129], ["Ga", 0.1667, 0.1667, 0.4129], ["Ga", 0.3333, 0.5, 0.4129], ["Ga", 0.5, 0.8333, 0.4129], ["Ga", 0.5, 0.3333, 0.4129], ["Ga", 0.6667, 0.6667, 0.4129], ["Ga", 0.8333, 1.0, 0.4129], ["Ga", 0.6667, 0.1667, 0.4129], ["Ga", 0.8333, 0.5, 0.4129], ["Ga", 0.0, 0.8333, 0.4129], ["Ga", 1.0, 0.3333, 0.4129], ["N", 0.0, 0.5, 0.3999], ["N", 0.1667, 0.8333, 0.3999], ["N", 0.0, 0.0, 0.3999], ["N", 0.1667, 0.3333, 0.3999], ["N", 0.3333, 0.6667, 0.3999], ["N", 0.3333, 0.1667, 0.3999], ["N", 0.5, 0.5, 0.3999], ["N", 0.6667, 0.8333, 0.3999], ["N", 0.5, 0.0, 0.3999], ["N", 0.6667, 0.3333, 0.3999], ["N", 0.8333, 0.6667, 0.3999], ["N", 0.8333, 0.1667, 0.3999], ["Ga", 0.0, 0.5, 0.36], ["Ga", 0.1667, 0.8333, 0.36], ["Ga", 0.0, 0.0, 0.36], ["Ga", 0.1667, 0.3333, 0.36], ["Ga", 0.3333, 0.6667, 0.36], ["Ga", 0.3333, 0.1667, 0.36], ["Ga", 0.5, 0.5, 0.36], ["Ga", 0.6667, 0.8333, 0.36], ["Ga", 0.5, 0.0, 0.36], ["Ga", 0.6667, 0.3333, 0.36], ["Ga", 0.8333, 0.6667, 0.36], ["Ga", 0.8333, 0.1667, 0.36], ["N", 0.1667, 0.6667, 0.3469], ["N", 0.3333, 1.0, 0.3469], ["N", 0.1667, 0.1667, 0.3469], ["N", 0.3333, 0.5, 0.3469], ["N", 0.5, 0.8333, 0.3469], ["N", 0.5, 0.3333, 0.3469], ["N", 0.6667, 0.6667, 0.3469], ["N", 0.8333, 1.0, 0.3469], ["N", 0.6667, 0.1667, 0.3469], ["N", 0.8333, 0.5, 0.3469], ["N", 0.0, 0.8333, 0.3469], ["N", 1.0, 0.3333, 0.3469], ["H", 0.3333, 1.0, 0.3262], ["H", 0.1667, 0.1667, 0.3262], ["H", 0.3333, 0.5, 0.3262], ["H", 0.5, 0.8333, 0.3262], ["H", 0.6667, 0.6667, 0.3262], ["H", 0.6667, 0.1667, 0.3262], ["H", 0.8333, 0.5, 0.3262], ["H", 0.0, 0.8333, 0.3262], ["H", 1.0, 0.3333, 0.3262], ["Ga", 0.001, 0.5, 0.9998], ["Ga", 0.1706, 0.8381, 0.9989], ["Ga", 0.0003, 0.9997, 0.9997], ["Ga", 0.1722, 0.3358, 0.9978], ["Ga", 0.3314, 0.6665, 0.9991], ["Ga", 0.3386, 0.1689, 0.9978], ["Ga", 0.5022, 0.5039, 0.9993], ["Ga", 0.664, 0.8318, 0.9975], ["Ga", 0.5051, 0.0055, 0.0], ["Ga", 0.668, 0.3377, 0.007], ["Ga", 0.8343, 0.6696, 0.0002], ["Ga", 0.8365, 0.1693, 0.0061], ["N", 0.1653, 0.6683, 0.0128], ["N", 0.3384, 0.0048, 0.0128], ["N", 0.1704, 0.1685, 0.0116], ["N", 0.3338, 0.5007, 0.0127], ["N", 0.5, 0.8353, 0.0124], ["N", 0.5002, 0.3351, 0.0136], ["N", 0.6682, 0.6698, 0.0131], ["N", 0.8312, 0.9992, 0.0126], ["N", 0.6718, 0.1724, 0.0147], ["N", 0.8359, 0.5031, 0.0137], ["N", 0.0018, 0.8351, 0.0132], ["N", 0.0058, 0.334, 0.0133], ["Ga", 0.1674, 0.668, 0.0523], ["Ga", 0.3334, 0.0006, 0.0523], ["Ga", 0.1675, 0.1674, 0.0518], ["Ga", 0.3332, 0.5003, 0.0523], ["Ga", 0.4998, 0.8328, 0.0521], ["Ga", 0.4975, 0.3334, 0.0534], ["Ga", 0.6667, 0.6672, 0.0524], ["Ga", 0.8326, 0.9973, 0.053], ["Ga", 0.6659, 0.1658, 0.0547], ["Ga", 0.8356, 0.5026, 0.0536], ["Ga", 0.0008, 0.8336, 0.0526], ["Ga", 0.0031, 0.3351, 0.0533], ["N", 0.0, 0.5, 0.066], ["N", 0.1667, 0.8333, 0.066], ["N", 0.0, 0.0, 0.066], ["N", 0.1667, 0.3333, 0.066], ["N", 0.3333, 0.6667, 0.066], ["N", 0.3333, 0.1667, 0.066], ["N", 0.5, 0.5, 0.066], ["N", 0.6667, 0.8333, 0.066], ["N", 0.5, 0.0, 0.066], ["N", 0.6667, 0.3333, 0.066], ["N", 0.8333, 0.6667, 0.066], ["N", 0.8333, 0.1667, 0.066], ["Ga", 0.0, 0.5, 0.1058], ["Ga", 0.1667, 0.8333, 0.1058], ["Ga", 0.0, 0.0, 0.1058], ["Ga", 0.1667, 0.3333, 0.1058], ["Ga", 0.3333, 0.6667, 0.1058], ["Ga", 0.3333, 0.1667, 0.1058], ["Ga", 0.5, 0.5, 0.1058], ["Ga", 0.6667, 0.8333, 0.1058], ["Ga", 0.5, 0.0, 0.1058], ["Ga", 0.6667, 0.3333, 0.1058], ["Ga", 0.8333, 0.6667, 0.1058], ["Ga", 0.8333, 0.1667, 0.1058], ["N", 0.1667, 0.6667, 0.1189], ["N", 0.3333, 1.0, 0.1189], ["N", 0.1667, 0.1667, 0.1189], ["N", 0.3333, 0.5, 0.1189], ["N", 0.5, 0.8333, 0.1189], ["N", 0.5, 0.3333, 0.1189], ["N", 0.6667, 0.6667, 0.1189], ["N", 0.8333, 1.0, 0.1189], ["N", 0.6667, 0.1667, 0.1189], ["N", 0.8333, 0.5, 0.1189], ["N", 0.0, 0.8333, 0.1189], ["N", 1.0, 0.3333, 0.1189], ["Ga", 0.1667, 0.6667, 0.1587], ["Ga", 0.3333, 1.0, 0.1587], ["Ga", 0.1667, 0.1667, 0.1587], ["Ga", 0.3333, 0.5, 0.1587], ["Ga", 0.5, 0.8333, 0.1587], ["Ga", 0.5, 0.3333, 0.1587], ["Ga", 0.6667, 0.6667, 0.1587], ["Ga", 0.8333, 1.0, 0.1587], ["Ga", 0.6667, 0.1667, 0.1587], ["Ga", 0.8333, 0.5, 0.1587], ["Ga", 0.0, 0.8333, 0.1587], ["Ga", 1.0, 0.3333, 0.1587], ["N", 0.0, 0.5, 0.1718], ["N", 0.1667, 0.8333, 0.1718], ["N", 0.0, 0.0, 0.1718], ["N", 0.1667, 0.3333, 0.1718], ["N", 0.3333, 0.6667, 0.1718], ["N", 0.3333, 0.1667, 0.1718], ["N", 0.5, 0.5, 0.1718], ["N", 0.6667, 0.8333, 0.1718], ["N", 0.5, 0.0, 0.1718], ["N", 0.6667, 0.3333, 0.1718], ["N", 0.8333, 0.6667, 0.1718], ["N", 0.8333, 0.1667, 0.1718], ["Ga", 0.0, 0.5, 0.2117], ["Ga", 0.1667, 0.8333, 0.2117], ["Ga", 0.0, 0.0, 0.2117], ["Ga", 0.1667, 0.3333, 0.2117], ["Ga", 0.3333, 0.6667, 0.2117], ["Ga", 0.3333, 0.1667, 0.2117], ["Ga", 0.5, 0.5, 0.2117], ["Ga", 0.6667, 0.8333, 0.2117], ["Ga", 0.5, 0.0, 0.2117], ["Ga", 0.6667, 0.3333, 0.2117], ["Ga", 0.8333, 0.6667, 0.2117], ["Ga", 0.8333, 0.1667, 0.2117], ["N", 0.1667, 0.6667, 0.2247], ["N", 0.3333, 1.0, 0.2247], ["N", 0.1667, 0.1667, 0.2247], ["N", 0.3333, 0.5, 0.2247], ["N", 0.5, 0.8333, 0.2247], ["N", 0.5, 0.3333, 0.2247], ["N", 0.6667, 0.6667, 0.2247], ["N", 0.8333, 1.0, 0.2247], ["N", 0.6667, 0.1667, 0.2247], ["N", 0.8333, 0.5, 0.2247], ["N", 0.0, 0.8333, 0.2247], ["N", 1.0, 0.3333, 0.2247], ["H", 0.3333, 1.0, 0.2455], ["H", 0.1667, 0.1667, 0.2455], ["H", 0.3333, 0.5, 0.2455], ["H", 0.5, 0.8333, 0.2455], ["H", 0.6667, 0.6667, 0.2455], ["H", 0.6667, 0.1667, 0.2455], ["H", 0.8333, 0.5, 0.2455], ["H", 0.0, 0.8333, 0.2455], ["H", 1.0, 0.3333, 0.2455], ["Zn", 0.1029, 0.1579, 0.9431], ["Zn", 0.9597, 0.9191, 0.6843], ["O", 0.662, 0.7359, 0.7964], ["Zn", 0.7622, 0.3971, 0.7552], ["Zn", 0.7706, 0.6299, 0.6778], ["Zn", 0.8652, 0.7605, 0.8903], ["Zn", 0.4809, 0.6193, 0.815], ["Zn", 0.9947, 0.837, 0.9469], ["O", 0.133, 0.1031, 0.774], ["La", 0.5197, 0.3263, 0.6458], ["La", 0.7864, 0.4628, 0.829], ["O", 0.8601, 0.6684, 0.856], ["Zn", 0.0581, 0.9079, 0.7812], ["La", 0.6797, 0.8669, 0.7067], ["Zn", 0.5011, 0.6145, 0.8891], ["O", 0.5636, 0.6892, 0.8526], ["O", 0.8267, 0.2807, 0.8323], ["O", 0.2664, 0.2815, 0.6559], ["O", 0.4469, 0.8085, 0.7082], ["O", 0.3697, 0.3233, 0.7589], ["O", 0.8463, 0.7505, 0.7094], ["Zn", 0.3266, 0.9902, 0.624], ["Zn", 0.5664, 0.074, 0.7548], ["Zn", 0.6544, 0.6608, 0.626], ["La", 0.4452, 0.019, 0.695], ["O", 0.1655, 0.7563, 0.7083], ["O", 0.0249, 0.8907, 0.8193], ["O", 0.6826, 0.8294, 0.6096], ["Zn", 0.6659, 0.6618, 0.9455], ["O", 0.7439, 0.4949, 0.7861], ["Zn", 0.3324, 0.1366, 0.7655], ["O", 0.2697, 0.9853, 0.6614], ["Zn", 0.262, 0.0124, 0.9365], ["O", 0.6745, 0.4669, 0.7289], ["Zn", 0.2215, 0.8166, 0.7473], ["O", 0.8247, 0.6591, 0.609], ["O", 0.8354, 0.663, 0.9629], ["O", 0.3149, 0.6586, 0.9623], ["Zn", 0.0564, 0.7496, 0.8403], ["O", 0.1767, 0.3389, 0.9593], ["Zn", 0.2488, 0.1341, 0.6805], ["O", 0.8116, 0.943, 0.6672], ["O", 0.6853, 0.6291, 0.9076], ["O", 0.557, 0.6653, 0.737], ["O", 0.3306, 0.0188, 0.7987], ["Zn", 0.408, 0.8956, 0.8045], ["La", 0.4522, 0.4279, 0.7183], ["O", 0.2512, 0.1449, 0.8554], ["O", 0.8273, 0.9742, 0.7473], ["Zn", 0.8363, 0.4999, 0.6247], ["O", 0.0945, 0.3831, 0.7856], ["La", 0.4742, 0.8416, 0.9356], ["O", 0.5258, 0.9007, 0.7728], ["Zn", 0.1382, 0.7831, 0.6699], ["O", 0.1557, 0.3353, 0.6093], ["La", 0.8124, 0.3236, 0.69], ["O", 0.173, 0.8591, 0.9622], ["O", 0.0077, 0.7588, 0.913], ["Zn", 0.0976, 0.0615, 0.8808], ["O", 0.9829, 0.3141, 0.6653], ["O", 0.156, 0.8254, 0.6081], ["Zn", 0.3763, 0.361, 0.9391], ["O", 0.9682, 0.7812, 0.6605], ["O", 0.0047, 0.0067, 0.6106], ["Zn", 0.4304, 0.7284, 0.7486], ["Zn", 0.6956, 0.0942, 0.8318], ["O", 0.1861, 0.1075, 0.9156], ["O", 0.4281, 0.7464, 0.8939], ["O", 0.5577, 0.0479, 0.9648], ["Zn", 0.9695, 0.6676, 0.7211], ["O", 0.8281, 0.1539, 0.6105], ["O", 0.7484, 0.2232, 0.7694], ["O", 0.4423, 0.2398, 0.6922], ["La", 0.8013, 0.8463, 0.8373], ["Zn", 0.1554, 0.5047, 0.9442], ["O", 0.0934, 0.5525, 0.9118], ["Zn", 0.1754, 0.1786, 0.6233], ["O", 0.9329, 0.4779, 0.7296], ["Zn", 0.2612, 0.6479, 0.6984], ["O", 0.5148, 0.9738, 0.8425], ["Zn", 0.1717, 0.5813, 0.8012], ["O", 0.3755, 0.0187, 0.7425], ["La", 0.7502, 0.665, 0.759], ["La", 0.3327, 0.5203, 0.645], ["Zn", 0.104, 0.293, 0.6915], ["Zn", 0.432, 0.7715, 0.8548], ["Zn", 0.9908, 0.3238, 0.6268], ["O", 0.0884, 0.0955, 0.7018], ["Zn", 0.2124, 0.044, 0.8228], ["Zn", 0.8242, 0.9883, 0.6298], ["O", 0.4896, 0.9994, 0.6087], ["O", 0.4941, 0.4898, 0.6106], ["Zn", 0.3985, 0.3439, 0.8466], ["O", 0.7716, 0.4705, 0.6618], ["O", 0.5136, 0.4988, 0.9629], ["O", 0.0221, 0.2729, 0.7293], ["O", 0.9755, 0.4582, 0.9642], ["Zn", 0.5809, 0.4211, 0.8961], ["O", 0.6485, 0.8159, 0.9606], ["O", 0.9066, 0.9467, 0.8788], ["Zn", 0.708, 0.9202, 0.7809], ["O", 0.3552, 0.7069, 0.8179], ["Zn", 0.6577, 0.1455, 0.6251], ["O", 0.4165, 0.0168, 0.9165], ["O", 0.674, 0.1006, 0.7166], ["O", 0.9967, 0.4951, 0.6096], ["O", 0.6547, 0.3365, 0.9214], ["Zn", 0.2401, 0.326, 0.7853], ["Zn", 0.8334, 0.1587, 0.7426], ["O", 0.4047, 0.4214, 0.9021], ["O", 0.0282, 0.5931, 0.8196], ["Zn", 0.082, 0.4578, 0.7477], ["Zn", 0.0429, 0.1049, 0.7406], ["O", 0.3264, 0.6501, 0.6079], ["O", 0.9851, 0.9928, 0.9627], ["O", 0.216, 0.6646, 0.6592], ["O", 0.5539, 0.3307, 0.8605], ["O", 0.3341, 0.1616, 0.6092], ["O", 0.5813, 0.5809, 0.6629], ["O", 0.3685, 0.1911, 0.9605], ["O", 0.6127, 0.1687, 0.6613], ["O", 0.3548, 0.4205, 0.8174], ["Zn", 0.1559, 0.7199, 0.8934], ["La", 0.4177, 0.0741, 0.8713], ["Zn", 0.9149, 0.2528, 0.8006], ["Zn", 0.5386, 0.1786, 0.9419], ["O", 0.6755, 0.3272, 0.6091], ["Zn", 0.174, 0.6672, 0.6216], ["Zn", 0.9904, 0.8311, 0.6231], ["O", 0.8149, 0.045, 0.8108], ["O", 0.217, 0.8483, 0.8652], ["La", 0.8798, 0.5209, 0.9287], ["O", 0.2747, 0.4804, 0.6956], ["O", 0.0267, 0.7744, 0.756], ["O", 0.2359, 0.6496, 0.7592]]}, "definitions": "The barrier for holes is the channel's valence edge less the insulator's, and that for electrons is the insulator's conduction edge less the channel's. By our own rule, the glass's valence edge passes over one filled level for every 20 anions, which in oxides usually puts it 0.2 to 0.7 eV under the highest, and with nitrogen can put it further. Its conduction edge passes over up to as many empty levels that are spread over fewer than ten atoms.", "run_times": ["r²SCAN and HSE06 on the channel's crystal (4 atoms): 11 s on 16 vCPUs (Intel Xeon).", "melt, quench and vibrations of the glass with PET-MAD, 6 runs (126 atoms): 1,980 to 3,028 s each on 4 vCPUs (AMD EPYC).", "r²SCAN relaxation of the glass in the DFT code, 6 runs (126 atoms): 146 to 790 s each on 16 vCPUs (AMD EPYC).", "levels of the glass in the DFT code, once with HSE06 and twice with dielectric-dependent PBE0, 6 runs (126 atoms): 514 to 876 s each on 16 vCPUs (AMD EPYC).", "melt and quench of the insulator on the channel with PET-MAD, 10 runs (303 atoms): 1,223 to 1,751 s each on 16 vCPUs (AMD EPYC).", "r²SCAN relaxation of the stack in the DFT code, 10 runs (393 atoms): 594 to 1,675 s each on 16 vCPUs (Intel Xeon)."]}